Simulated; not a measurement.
{"series": "Loss of X from Ga(NEtMe)X2 as a radical, in the gas", "what_changes": "the ligand X", "about": "These values are gathered from the members' own records, and the series may have further members that aren't given here. A pair of members is compared in the methods that have both. The methods disagree on it if two put it in opposite orders, each by more than any stated margin, and it's otherwise too close to tell if one is within that margin. Signs are counted likewise. A percentage is null where the mean size is within the margin. Agreement between methods doesn't show that they're right.", "quantities": [{"quantity": "the reaction's enthalpy at 298 K, in kJ/mol", "methods_and_checks": ["Single points, in Gaussian bases, on PBE0-D3(BJ) structures, with shared vibrational and spin–orbit terms. CCSD(T) is in a triple-zeta basis, with MP2's correction to quadruple zeta. A member may never have been made. The check that follows covers only the members that are marked as within it. On 36 measured main-group bond enthalpies (nearly all to H, halogens or alkyls, and none of them to Ga or In), ωB97M-V is off by a mean of 10 kJ/mol (3.1%), and passes the marks that were set beforehand."], "members": [{"member": "GaH2(NEtMe) (X = H)", "ωB97M-V": 342.9, "PBE0-D3(BJ)": 328.0, "r²SCAN-D4": 330.2, "ωB97M(2)": 344.4, "CCSD(T)": 347.3}, {"member": "GaMe2(NEtMe) (X = Me)", "ωB97M-V": 323.1, "PBE0-D3(BJ)": 311.3, "r²SCAN-D4": 294.7, "ωB97M(2)": 326.1, "CCSD(T)": 324.2}, {"member": "GaCl2(NEtMe) (X = Cl)", "ωB97M-V": 422.6, "PBE0-D3(BJ)": 416.2, "r²SCAN-D4": 414.9, "ωB97M(2)": 424.1, "CCSD(T)": 422.9}], "agreement": {"margin": 4.0, "all methods": {"on_each_member's_sign": {"agree": 3, "disagree": 0}, "on_each_pair's_order": {"agree": 3, "disagree": 0}}, "PBE0-D3(BJ) against ωB97M-V": {"on_each_member's_sign": {"agree": 3, "disagree": 0}, "on_each_pair's_order": {"agree": 3, "disagree": 0}, "mean_difference": -11.0, "mean_absolute_difference_as_percent_of_the_mean_size": 3.0, "mean_absolute_difference_in_changes_between_members_as_percent_of_their_mean_size": 8.5}, "r²SCAN-D4 against ωB97M-V": {"on_each_member's_sign": {"agree": 3, "disagree": 0}, "on_each_pair's_order": {"agree": 3, "disagree": 0}, "mean_difference": -16.3, "mean_absolute_difference_as_percent_of_the_mean_size": 4.5, "mean_absolute_difference_in_changes_between_members_as_percent_of_their_mean_size": 20.8}, "ωB97M(2) against ωB97M-V": {"on_each_member's_sign": {"agree": 3, "disagree": 0}, "on_each_pair's_order": {"agree": 3, "disagree": 0}, "mean_difference": 2.0, "mean_absolute_difference_as_percent_of_the_mean_size": 0.6, "mean_absolute_difference_in_changes_between_members_as_percent_of_their_mean_size": 1.5}, "CCSD(T) against ωB97M-V": {"on_each_member's_sign": {"agree": 3, "disagree": 0}, "on_each_pair's_order": {"agree": 3, "disagree": 0}, "mean_difference": 1.93, "mean_absolute_difference_as_percent_of_the_mean_size": 0.5, "mean_absolute_difference_in_changes_between_members_as_percent_of_their_mean_size": 4.1}}}, {"quantity": "the length of the bond that breaks, in Å", "methods_and_checks": ["Relaxed in PBE0-D3(BJ), in the DFT code. On 33 measured gas-phase bond lengths, PBE0-D3(BJ) is off by a mean of 0.009 Å (0.5%), and passes the marks that were set beforehand."], "members": [{"member": "GaH2(NEtMe) (X = H)", "PBE0-D3(BJ)": 1.547}, {"member": "GaMe2(NEtMe) (X = Me)", "PBE0-D3(BJ)": 1.957}, {"member": "GaCl2(NEtMe) (X = Cl)", "PBE0-D3(BJ)": 2.12}]}]}